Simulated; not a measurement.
{"formula": "K2HgCl4·H2O", "space_group": "Pbam", "property": "spin–orbit splittings at the band edges", "method": {"name": "r²SCAN with spin–orbit coupling", "program": "dft", "known_error": "In our tests on 11 semiconductors with no atom heavier than tellurium, r²SCAN's split-off energies were typically 5% under the measured ones (in Carrier and Wei, arXiv:cond-mat/0403409), while its gaps are usually too narrow, and its spin splittings have had only one test against measurement (Sakano et al., arXiv:1205.3005)."}, "notes": ["The bands, and so the gap, were made self-consistent with spin–orbit coupling, with no atom moved.", "The crystal has an inversion, which with time reversal keeps every level twofold, so no band's spins are split.", "Coordinates of k are in the reciprocal axes of the conventional cell.", "The remaining notes are on the crystal's structure and ground state.", "The gap in r²SCAN is typically 20 to 30% too narrow, by our tests."], "structure": {"cell": {"a": 8.25, "b": 11.718, "c": 8.847}, "sites": [["K", "4g", 0.0807, 0.3436, 0], ["K", "4h", 0.1028, 0.3068, 0.5], ["Hg", "4e", 0, 0, 0.2304], ["O", "4f", 0, 0.5, 0.2317], ["H", "8i", 0.0879, 0.5232, 0.2983], ["Cl", "4g", 0.2041, 0.0764, 0], ["Cl", "4h", 0.2494, 0.0602, 0.5], ["Cl", "8i", 0.1189, 0.8119, 0.2527]], "relaxed_in": "r²SCAN", "starting_structure": "a measured one from the Crystallography Open Database"}, "values": {"r²SCAN_gap_without_the_coupling_eV": 3.12, "r²SCAN_gap_with_the_coupling_eV": 3.1, "valence_top_at": "near k = (0, 0, 0.17)", "conduction_bottom_at": "Γ", "valence_spin_splitting_meV": 0, "valence_spin_splitting_coefficient_α_eV_Å": 0, "conduction_spin_splitting_meV": 0, "conduction_spin_splitting_coefficient_α_eV_Å": 0}, "ground_state": {"method": "r²SCAN", "program": "dft", "energy_above_hull_meV_per_atom": 0, "magnetic_order": "none"}, "notes_on_the_results": {"notes": ["Without the coupling, neither edge is a threefold level that lies clear of the other bands, so no split-off energy is given."]}, "run_times": {"this_property": ["r²SCAN+SOC single point with band energies (40 atoms, 18 k-points, with a search for the band edges over many further k-points): 43 s on 16 vCPUs (AMD EPYC)."]}}